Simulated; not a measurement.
{"formula": "Ba2OS", "space_group": "Pmn2_1", "property": "refractive index and optical absorption", "method": {"name": "r²SCAN+rVV10 by independent particles, moved to HSE06's gap, without excitons, local fields, phonons or spin–orbit coupling", "program": "dft", "known_error": "In our tests on 54 crystals with direct gaps over 1.2 eV, it missed the refractive index measured below the gap by 3% on average, while Abbe numbers were about a quarter too high, and absorption near the edge was often only half the measured."}, "notes": ["The onsets share the error of HSE06's gap. In our tests on 150 semiconductors to which it gave 1 to 4 eV, HSE06 missed the measured gap by 0.3 eV on average, and was up to about 1 eV too narrow in ionic ones.", "The remaining notes are on the crystal's structure and ground state.", "The gap in r²SCAN+rVV10 is typically 20 to 30% too narrow, by our tests."], "values": {"refractive_index_at_long_wavelengths": 2.06, "electronic_permittivity": 4.23, "refractive_index_at_589_nm": 2.13, "refractive_index_at_589_nm_by_polarisation": {"along a": 2.12, "along b": 2.14, "along c": 2.14}, "birefringence_at_long_wavelengths": 0.027, "birefringence_at_589_nm": 0.022, "abbe_number": 18, "onset_of_direct_absorption_at_1_per_μm_eV": 3.35, "onset_above_band_gap_eV": 0.09, "onset_of_direct_absorption_at_10_per_μm_eV": 4.08, "direct_absorption_at_589_nm_per_μm": 0, "efficiency_of_an_ideal_solar_cell_0.5_μm_thick_by_direct_absorption_percent": 1.9}, "structure": {"cell": {"a": 4.083, "b": 8.37, "c": 6.304}, "sites": [["Ba", "2a", 0, 0.0867, 0], ["Ba", "2a", 0, 0.6505, 0.0547], ["O", "2a", 0, 0.1193, 0.5964], ["S", "2a", 0, 0.6364, 0.5616]], "relaxed_in": "r²SCAN+rVV10", "starting_structure": "a calculated one from the Open Quantum Materials Database"}, "ground_state": {"method": "r²SCAN+rVV10", "program": "dft", "energy_above_hull_meV_per_atom": 78, "magnetic_order": "none"}, "notes_on_the_results": {"notes": ["Every transition is moved up by 0.71 eV, which makes the least direct gap 3.26 eV, as in HSE06. That is also its band gap.", "The transition across r²SCAN+rVV10's least direct gap, at Γ, is weak: its Kane energy 2|p|²/m is 0.93 eV, as a mean over polarisations (2.8 along a, 0.00 along b and 0.00 along c). The first transition at that point whose mean Kane energy is 1 eV or more lies 1.37 eV higher.", "Some polarisation reaches 1 per μm at 3.27 eV, and at 3.92 eV all of them do, a spread of 0.65 eV. By axis, it is first reached at 3.27 eV along a, 3.60 eV along b and 3.92 eV along c.", "Up to 10 eV, the mean ε₂, smoothed, has a peak of 5.9 at 8.2 eV."]}, "run_times": {"this_property": ["HSE06 single point with band energies (8 atoms, 54 k-points, bands at 6 k-points): 19 s on 16 vCPUs (AMD EPYC).", "r²SCAN+rVV10 single point with independent-particle optics, 2 runs (8 atoms, 90 k-points): 33 s (1 k-point for the optics, 38 empty bands) and 5.3 min (60 empty bands) on 4 vCPUs.", "Together these used 28 vCPU-minutes."]}}